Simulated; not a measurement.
{"formula": "Cs2Ac2USe6", "space_group": "C2/m", "property": "refractive index and optical absorption", "method": {"name": "r²SCAN+rVV10 by independent particles, moved to HSE06's gap, without excitons, local fields, phonons or spin–orbit coupling", "program": "dft", "known_error": "We have no test on magnets, and in our tests on 54 other crystals with direct gaps over 1.2 eV, it missed the refractive index measured below the gap by 3% on average."}, "notes": ["Spin–orbit coupling, which is left out, splits a partly filled f shell, and may change the gap and this spectrum markedly.", "The onsets share the error of HSE06's gap. We have no test on such magnets, and in our tests on four magnetic dioxides of actinides HSE06 missed the measured gap by 0.3 eV on average.", "Coordinates of k are in the reciprocal axes of the conventional cell.", "The remaining notes are on the crystal's structure and ground state.", "A partly filled 5f shell has several states in r²SCAN, and a calculation can end in one that is up to 0.1 eV per atom above the lowest, with another gap and another ranking of the magnetic orders.", "The ground state's moments on uranium are the spins alone, without the orbital moments that spin–orbit coupling brings. The real moments on uranium, and their order, may be quite different, or they may vanish.", "r²SCAN puts the filled 5f levels of uranium too high and the empty ones too low, so the real gap may be much wider than r²SCAN's.", "r²SCAN+rVV10 can choose the wrong magnetic order, or give one to a crystal that really has none."], "caution": "Some of these results are doubtful; see the notes after them.", "structure": {"cell": {"a": 7.74, "b": 13.252, "c": 8.837, "beta": 107.23}, "sites": [["Cs", "4g", 0, 0.1718, 0], ["Ac", "4h", 0, 0.3339, 0.5], ["U", "2c", 0, 0, 0.5], ["Se", "4i", 0.2408, 0, 0.3102], ["Se", "8j", 0.2201, 0.1557, 0.6905]], "relaxed_in": "r²SCAN+rVV10", "starting_structure": "a calculated one from the Alexandria database"}, "values": {"refractive_index_at_long_wavelengths": 2.06, "electronic_permittivity": 4.23, "refractive_index_at_589_nm": 2.14, "refractive_index_at_589_nm_by_polarisation": {"perpendicular to the ab plane": 2.04, "along a": 2.18, "along b": 2.18}, "birefringence_at_long_wavelengths": 0.121, "birefringence_at_589_nm": 0.15, "abbe_number": null, "onset_of_direct_absorption_at_1_per_μm_eV": 3.25, "onset_above_band_gap_eV": 0.72, "onset_of_direct_absorption_at_10_per_μm_eV": 3.91, "direct_absorption_at_589_nm_per_μm": 0, "efficiency_of_an_ideal_solar_cell_0.5_μm_thick_by_direct_absorption_percent": 3.9}, "ground_state": {"method": "r²SCAN+rVV10", "program": "dft", "energy_above_hull_meV_per_atom": 52, "magnetic_order": "ferromagnetic", "kind_of_order_is_decided_in_this_method": false}, "notes_on_the_results": {"notes": ["Every transition is moved up by 1.71 eV, which makes the least direct gap 2.58 eV, as in HSE06. The band gap in HSE06 is 2.53 eV, and without phonons nothing is absorbed between the two.", "The transition across r²SCAN+rVV10's least direct gap, at a point near k = (0.52, 0.05, −0.67), is forbidden or nearly so: its Kane energy 2|p|²/m is under 0.01 eV. The first transition at that point whose mean Kane energy is 1 eV or more lies 2.48 eV higher.", "Direct absorption that is under 1 per μm, but can still matter in a thick piece, begins at the least direct gap of 2.58 eV.", "Some polarisation reaches 1 per μm at 2.71 eV, but from 2.81 to 3.23 eV none does, and only at 3.64 eV do they all. The first polarisation lies at 8° from a and the last perpendicular to the ab plane, 83° apart. In between, the strongest absorption falls back to 0.00 per μm, at 3.04 eV.", "Up to 10 eV, the mean ε₂, smoothed by 0.1 eV, has peaks of 4.9 at 6.0 eV and 6.7 at 8.4 eV.", "The mean index rises by 0.0773 from 656 to 486 nm, for an Abbe number of 14.7, which doesn't count, since the crystal absorbs at or near those wavelengths.", "Sunlight (AM1.5G) offers 5.9 mA/cm² above the band gap of 2.53 eV, of which a film 500 nm thick on a mirror, with no reflection at its front, absorbs 1.9 by direct transitions. With only the radiative loss of a perfect absorber with that gap, a film's efficiency would be 3.9%. That is as uncertain as the absorption near the edge.", "The shift exceeds the gap that it corrects, so the strength of the absorption near the edge is uncertain. Where that absorption is strong, the index is uncertain too, even at long wavelengths. In a magnet one shift for all transitions is crude, and those within an ion's own shell, which colour many such crystals, are missing. With uranium, spin–orbit coupling could lower the edge by anything from almost nothing to about 1.2 eV, and no value from this spectrum is corrected for that. If p, d or f levels of uranium form a band edge, spin–orbit coupling mixes them, which can brighten a weak or forbidden transition, though not one that parity forbids, and can shrink the spread between polarisations. r²SCAN+rVV10 misplaces the f levels of uranium, so the transitions from or to them are unreliable.", "A weaker band lies below the main absorption, and the onset at 1 per μm may be either's.", "The remaining notes are on the crystal's structure and ground state.", "The magnetic order is undecided, since the lowest states are too close to rank with confidence. The spins lie 7.7 Å or more apart and hardly couple, so they would be paramagnetic at all but the lowest temperatures.", "The gap depends on the order: in r²SCAN+rVV10 and on the same k-points, another state, with opposed spins and no net moment, has a gap that is 0.05 eV wider."]}, "run_times": {"this_property": ["HSE06 single point with band energies, 2 runs (11 atoms, 18 k-points, bands at 8 k-points, spin-polarised): 12 to 49 min each on 32 vCPUs (Intel Xeon).", "PBEsol+U single point, 2 runs (11 atoms, 8 k-points, spin-polarised): 39 s to 1.7 min each on 4 vCPUs (Intel Xeon).", "PBEsol+U search for the lowest filling of the orbitals (11 atoms, 8 k-points, spin-polarised, light settings): 7.0 min on 4 vCPUs (Intel Xeon).", "r²SCAN+rVV10 single point with independent-particle optics, 2 runs (11 atoms, 96 k-points, spin-polarised): 2.5 min (1 k-point for the optics, 56 empty bands) and 36 min (109 empty bands, k·p interpolation between the k-points) on 16 vCPUs (Intel Xeon).", "Together these used 43 vCPU-hours."]}}